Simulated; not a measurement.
{"formula": "Y2Rh2Si", "space_group": "C2/c", "property": "orbital make-up of the electronic states", "method": {"name": "r²SCAN, with Löwdin's projections of the states", "program": "our DFT code", "known_error": "In our tests on 61 crystals, our DFT code and VASP agreed within 0.05 eV on a centre and 1 point on a share nine times in ten, but another choice of orbitals often changes a share by 10 to 60% of itself, and typically moves a centre by 0.1 eV, or by 0.3 for an early metal's d and 0.7 for a metal's p."}, "notes": ["Our DFT code projects the states on free atoms' orbitals, made orthogonal by Löwdin's method, and our own script averages over energy, so counts and shares are approximate.", "A shell's centre is the mean energy of the middle 80% of its filled states, over all its element's atoms, and its marks are the means around their 10% and 90% points. Its count includes its share of the bonds, so a formally empty shell has one too.", "Energies are from the Fermi level, and states are counted down to −12 eV, or −17 for Y 4d and Si 3p. A shell may have gaps between its marks, so its centre is a mean and needn't be a level. Weight in a distant band can pull a mark far out, and the centre too.", "Densities of states are of both spins, and are converged to about 5%, except beside narrow peaks and in dips. Those at the Fermi level are averaged over about 0.1 eV, so beside a steep edge they take in its tail.", "The rest of the states lies in shells that aren't named, such as most elements' outer s, or in no orbital, as between the atoms. Most metals' empty p shells aren't projected on, so their neighbours' counts and shares take in part of that weight.", "The d shell of Y is wide enough to take in part of the neighbours' states, so its weight in the filled states and at the Fermi level can be too high."], "structure": {"cell": {"a": 9.87, "b": 5.412, "c": 7.47, "beta": 102.77}, "sites": [["Y", "8f", 0.1489, 0.1375, 0.1491], ["Rh", "8f", 0.1268, 0.3698, 0.5046], ["Si", "4e", 0, 0.6259, 0.25]], "relaxed_in": "r²SCAN", "starting_structure": "a calculated one from the Alexandria database"}, "values": {"filled_shells": {"Y 4d": {"electrons_per_atom": 1.9, "centre_eV": -2.54, "lower_mark_eV": -5.4, "upper_mark_eV": -0.4}, "Rh 4d": {"electrons_per_atom": 8.4, "centre_eV": -2.82, "lower_mark_eV": -4.4, "upper_mark_eV": -1.4}, "Si 3p": {"electrons_per_atom": 2.9, "centre_eV": -3.54, "lower_mark_eV": -5.1, "upper_mark_eV": -0.7}}, "states_at_the_fermi_level_per_eV_per_atom": 0.65, "mean_states_per_eV_per_atom_in_ranges_from_the_fermi_level": {"−1.5 to 0 eV": 0.6, "−0.3 to 0 eV": 0.56, "0 to 0.3 eV": 0.64, "0 to 1.5 eV": 0.75}, "shares_at_the_fermi_level_percent": {"Y 4d": 47, "Rh 4d": 23, "Si 3p": 14, "the rest": 15}, "states_at_the_fermi_level_per_eV_per_atom_of_its_element": {"Y 4d": 0.77, "Rh 4d": 0.38, "Si 3p": 0.47}}, "ground_state": {"method": "r²SCAN", "program": "our DFT code", "energy_above_hull_meV_per_atom": 45, "magnetic_order": "none"}, "notes_on_the_results": {"notes": ["Within 1.5 eV of the Fermi level the density of states, per eV and atom and averaged over about 0.1 eV, is highest (1.10) at −1.40 eV. Within 1.5 eV of the Fermi level it is lowest (0.26) at −0.40 eV."]}, "run_times": {"this_property": ["Our DFT code, r²SCAN single point with density of states (10 atoms, 320 k-points, 1,764-point k-mesh for the density of states): 32 s on 16 vCPUs (AMD EPYC)."]}}